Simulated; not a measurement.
{"formula": "Pd6PtIn", "space_group": "C2/m", "property": "electric field gradients and quadrupole couplings", "method": {"name": "r²SCAN", "program": "our DFT code", "known_error": "These runs use's own PAW data, which differ from the ground state's."}, "notes": ["The gradients are for atoms at rest. Vzz is the tensor's principal value of largest size. A coupling is the size of eQVzz/h, for the isotope's tabulated quadrupole moment Q (Stone, IAEA, INDC(NDS)-0833, 2021). A site's number counts its element's sites in the structure's order.", "Spin–orbit coupling is left out, which can move the gradients at and beside Pt and In. In our tests it moved some heavy elements' by next to nothing, and Bi's in Bi₂Se₃ by over half.", "We haven't compared a gradient at Pt with measurement, so the known error doesn't cover it."], "caution": "Some of these results are doubtful; see the notes after them.", "values": {"sites": {"Pd1": {"Vzz_1e21_V_per_m2": 1.58, "asymmetry": 0.4, "isotope": "105Pd", "quadrupole_coupling_size_MHz": 25.2, "highest_NQR_line_MHz": 7.34}, "Pd2": {"Vzz_1e21_V_per_m2": 1.49, "asymmetry": 0.87, "isotope": "105Pd", "quadrupole_coupling_size_MHz": 23.7, "highest_NQR_line_MHz": 6.41}, "Pd3": {"Vzz_1e21_V_per_m2": -1.93, "asymmetry": 0.1, "isotope": "105Pd", "quadrupole_coupling_size_MHz": 30.7, "highest_NQR_line_MHz": 9.2}, "Pt": {"Vzz_1e21_V_per_m2": -7.17, "asymmetry": 0.4, "Vzz_axis": "at 50° to its shortest bond (to Pd)"}, "In": {"Vzz_1e21_V_per_m2": 0.32, "asymmetry": 0.16, "isotope": "115In", "quadrupole_coupling_size_MHz": 5.94, "highest_NQR_line_MHz": 0.988}}}, "structure": {"cell": {"a": 8.762, "b": 3.965, "c": 8.009, "beta": 117.33}, "sites": [["Pd", "4i", 0.2487, 0, 0.3715], ["Pd", "4i", 0.2518, 0, 0.8774], ["Pd", "4i", 0.4999, 0, 0.752], ["Pt", "2a", 0, 0, 0], ["In", "2c", 0, 0, 0.5]], "relaxed_in": "r²SCAN", "starting_structure": "a calculated one from the Alexandria database"}, "ground_state": {"method": "r²SCAN", "program": "our DFT code", "energy_above_hull_meV_per_atom": 8, "magnetic_order": "none"}, "notes_on_the_results": {"notes": ["By Löwdin's projections in our DFT code, Pt's d orbitals hold 9.01 electrons, and dxy + dx²−y² − (dxz + dyz)/2 − dz² is −0.09, with z along the axis of Vzz. These counts move charge from anions to cations, so they compare only between sites with like neighbours, and to about 0.03 electron. A positive imbalance makes Vzz more positive, but uneven p orbitals, which aren't counted, often outweigh it.", "The gradient at Pd1, Pd2, Pd3 and Pt is what is left of large parts that cancel. In our repeats of gradients over 0.3 × 10²¹ V/m² that passed our other checks, our DFT code's and VASP's sizes differed by over a quarter at 3 of 36 sites of Pd.", "At Pd1, Pd2, Pd3 and In, a coarser mesh of k-points may change the gradient by up to a quarter, or by 0.04 × 10²¹ V/m² where it is small.", "Where the asymmetry is near 1, Vzz's sign and axis say little."]}, "run_times": {"this_property": ["Our DFT code, r²SCAN single point with electric field gradients (8 atoms, 3,630 k-points): 48 s on 16 vCPUs (Intel Xeon).", "Our DFT code, r²SCAN single point with electric field gradients on a coarser k-mesh as a check (8 atoms, 1,728 k-points): 1.7 min on 4 vCPUs (Intel Xeon).", "Our DFT code, r²SCAN single point (8 atoms, 810 k-points): 21 s on 16 vCPUs (AMD EPYC).", "Together these used 25 vCPU-minutes."]}}